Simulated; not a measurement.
{"formula": "CoRhTiSe4", "space_group": "Cm", "property": "effective masses", "method": {"name": "r²SCAN without spin–orbit coupling or phonons, as the bare bands' conductivity masses, averaged over each edge's carriers at 300 K", "program": "The DFT code and BoltzTraP2 26.3.1", "known_error": "We have no test on magnets, whose masses depend strongly on the functional."}, "notes": ["A carrier's mass is the harmonic mean over directions.", "The distance to the next band is the least at one k-point, among the states within 0.1 eV of the edge.", "The moments are held in their order, which a real crystal may have lost at 300 K. Another order, even of nearly the same energy, can halve or double a heavy mass.", "The remaining notes are on the crystal's structure and ground state.", "r²SCAN's large moments can open a gap in a chalcogenide or pnictide of Fe, Co or Ni that is really a metal, as FeSe is, though a real gap may also be over twice as wide.", "r²SCAN can choose the wrong magnetic order, or give one to a crystal that really has none.", "r²SCAN puts the magnetic metals Cr, Fe and Co too low in energy beside many of their compounds, so this crystal's energy above the hull may be too high."], "caution": "Some of these results are doubtful; see the notes after them.", "structure": {"cell": {"a": 13.303, "b": 3.647, "c": 6.089, "beta": 117.6}, "sites": [["Co", "2a", 0, 0, 0], ["Rh", "2a", 0.2838, 0, 0.2926], ["Ti", "2a", 0.7711, 0, 0.6916], ["Se", "2a", 0.1369, 0, 0.4398], ["Se", "2a", 0.3861, 0, 0.0287], ["Se", "2a", 0.667, 0, 0.9903], ["Se", "2a", 0.9167, 0, 0.5502]], "relaxed_in": "r²SCAN", "starting_structure": "a calculated one from the Open Quantum Materials Database"}, "values": {"electron_mass_mₑ": 0.54, "electron_masses_by_direction_mₑ": {"at 9° from the normal to the ab plane": 0.35, "along b": 0.46, "at 9° from a": 1.9}, "electron_density_of_states_mass_mₑ": 1.1, "effective_density_of_conduction_states_at_300_K_per_cm3": 2.8e+19, "distance_to_the_next_conduction_band_of_its_spin_eV": 0.04, "hole_mass_mₑ": 0.88, "hole_masses_by_direction_mₑ": {"at 15° from the normal to the ab plane": 0.46, "along b": 1.2, "at 15° from a": 2.4}, "hole_density_of_states_mass_mₑ": 1.0, "effective_density_of_valence_states_at_300_K_per_cm3": 2.7e+19, "distance_to_the_next_valence_band_of_its_spin_eV": 0.25}, "ground_state": {"method": "r²SCAN", "program": "dft", "energy_above_hull_meV_per_atom": 12, "magnetic_order": "antiferromagnetic", "kind_of_order_is_decided_in_this_method": false}, "notes_on_the_results": {"notes": ["The gap of these bands, 0.19 eV, is well under HSE06's, 0.62, but HSE06 can overstate the gaps of such compounds, so either may be the nearer.", "The real crystal may be a metal, without these band edges.", "The magnetic cell is twice as large as the crystal's primitive cell. That folds the bands, so the next band can be the same one, brought from another wavevector."]}, "run_times": {"this_property": ["r²SCAN single point with band energies, 6 runs (14 atoms, 240 k-points, spin-polarised): from 49 s (bands at 1 k-point) to 2.0 min (bands at 286 k-points) on 16 vCPUs (AMD EPYC), summing to 8.8 min.", "BoltzTraP2, band interpolation and Boltzmann transport (14 atoms, 10 bands, 575 irreducible k-points): 10 s on 4 vCPUs (AMD EPYC).", "Together these used 2.4 vCPU-hours."]}}